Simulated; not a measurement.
{"formula": "CoRuIr2", "space_group": "I4/mmm", "property": "plasma frequency and Fermi velocity", "method": {"name": "r²SCAN", "program": "The DFT code and BoltzTraP2 26.3.1", "known_error": "In our tests on 28 metals, its plasma frequencies missed the measured ones by 13% in the median and were mostly too high, most of all in the magnets Fe and FeSn, at 1.7 and 2.6 times the measured."}, "notes": ["BoltzTraP2 interpolated the bands from 2266 irreducible k-points. The sums over the Fermi surface are at 300 K, without spin–orbit coupling. The plasma frequency is Drude's, unscreened. All electrons are taken to have one mean free path λ, which isn't calculated. Correlations that make electrons heavier are left out.", "These are the figures of the magnetic order that is given, and can change much with that order.", "The remaining notes are on the crystal's structure and ground state.", "r²SCAN puts the magnetic metals Cr, Fe and Co too low in energy beside many of their compounds, so one that has been made can seem unstable, most of all where that element is among its competing phases.", "r²SCAN can give a metal moments that are too large, or that the real one lacks, and can choose the wrong order."], "caution": "The crystal's structure or ground state is in some doubt; see the notes after the results.", "structure": {"cell": {"a": 3.755, "c": 7.547}, "sites": [["Co", "2a", 0, 0, 0], ["Ru", "2b", 0, 0, 0.5], ["Ir", "4d", 0, 0.5, 0.25]], "relaxed_in": "r²SCAN", "starting_structure": "a calculated one from the Alexandria database"}, "values": {"plasma_frequency_eV": 7.06, "rms_fermi_velocity_1e5_m_per_s": 4.83, "resistivity_times_mean_free_path_1e-16_ohm_m2": 5.3, "lowest_plasma_frequency_eV": 6.0, "highest_plasma_frequency_eV": 7.53, "resistivity_times_mean_free_path_along_best_axis_1e-16_ohm_m2": 4.86, "resistivity_times_mean_free_path_along_worst_axis_1e-16_ohm_m2": 6.46, "spin_polarisation_of_current_percent": -12}, "ground_state": {"method": "r²SCAN", "program": "dft", "energy_above_hull_meV_per_atom": 83, "magnetic_order": "ferromagnetic"}, "notes_on_the_results": {"notes": ["The plasma frequency is 7.53 eV in the ab plane and 6.00 along c, with a root mean square of 7.06.", "The resistivity times λ is 4.86 × 10⁻¹⁶ Ω m² in the ab plane and 6.46 along c, with a harmonic mean of 5.30.", "The mean plasma frequency is 4.68 eV for the majority spin and 5.28 eV for the minority spin, which add in squares. In these sums the two spins have 0.54 and 0.55 states per eV and atom, with root-mean-square velocities of 4.54 and 5.10 × 10⁵ m/s. With one relaxation time, the current's spin polarisation is 12%, in favour of the minority spin.", "The remaining notes are on the crystal's structure and ground state.", "A non-collinear magnetic order, of which none was calculated, is likely to be lower."]}, "run_times": {"this_property": ["r²SCAN single point with band energies, 9 runs (4 atoms, 4,800 k-points, spin-polarised): from 13 s (bands at 755 k-points) to 31 s (bands at 163 k-points) on 16 vCPUs (Intel Xeon), summing to 3.2 min.", "BoltzTraP2, band interpolation and Boltzmann transport, 4 runs (4 atoms, 13 bands): from 15 s (163 irreducible k-points) to 83 s (2,266 irreducible k-points) on 4 vCPUs (AMD EPYC), summing to 2.4 min.", "Together these used 61 vCPU-minutes."]}}